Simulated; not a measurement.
{"formula": "YAl3(BO3)4", "space_group": "R32", "property": "the elastic constants, and the bulk, shear and Young's moduli", "method": {"name": "small strains, starting from the crystal as relaxed in r²SCAN+rVV10", "program": "our DFT code", "run_in": "r²SCAN+rVV10", "as_run": ["Our DFT code strained the relaxed crystal, in r²SCAN+rVV10."], "by_quantity": ["bulk modulus: r²SCAN+rVV10, Hill's mean"], "in_general": "The cell is strained slightly along each independent direction, its atoms are relaxed, and the elastic constants are read from the stresses, in the ground state's own method and magnetic order. The moduli are Hill's means for a dense polycrystal at 0 K. They say how a perfect crystal gives at first, and nothing of when it yields or breaks. Our DFT code, VASP or ABINIT gives the forces and stresses, and our own scripts fit the constants to them. Outside our DFT code they also relax the atoms, and they correct VASP's stress for its cutoff."}, "notes": ["Our DFT code strained the relaxed crystal, in r²SCAN+rVV10."], "values": {"bulk_modulus_in_GPa": 209, "shear_modulus_in_GPa": 92, "Young's_modulus_in_GPa": 240}, "structure": {"cell": {"a": 9.276, "c": 7.194}, "sites": [["Y", "3a", 0, 0, 0], ["Al", "9d", 0.4441, 0, 0], ["B", "3b", 0, 0, 0.5], ["B", "9e", 0.5572, 0, 0.5], ["O", "9e", 0.1489, 0, 0.5], ["O", "9e", 0.4087, 0, 0.5], ["O", "18f", 0.0334, 0.8162, 0.188]], "relaxed_in": "r²SCAN+rVV10", "starting_structure": "a calculated one from the Materials Project"}, "notes_on_the_results": {"notes": ["Elastic constants in GPa (atoms relaxed under strains of about 1%, x along a and y in the plane of a and b): C₁₁ = 422, C₁₂ = 216, C₁₃ = 102, C₃₃ = 279, C₄₄ = 76.4, C₁₄ = 27.1.", "A polycrystal, by Hill's mean: bulk modulus 209 GPa, shear modulus 91.7 GPa, Young's modulus 240 GPa, Poisson's ratio 0.31."]}, "run_times": {"this_calculation": ["Our DFT code, r²SCAN+rVV10 relaxation in a fixed cell for the elastic constants, 5 runs (20 atoms, 100 k-points): from 16 s (3 steps) to 50 s (7 steps) on 16 vCPUs (AMD EPYC), summing to 2.7 min."]}}